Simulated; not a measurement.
{"formula": "Cu3AsO4", "space_group": "P-43m", "property": "band gap", "method": {"name": "HSE06, without phonons or spin–orbit coupling, but for the values that name the coupling", "program": "dft", "known_error": "In our tests on 80 compounds of Cu or Ag, HSE06 missed the measured gap by 0.35 eV on average, and was usually too narrow."}, "notes": ["The change that spin–orbit coupling makes to the gap is from HSE06 made self-consistent with it.", "The remaining notes are on the crystal's structure and ground state.", "r²SCAN binds monovalent Cu in oxides too weakly against divalent Cu and the metal, by about 0.1 eV for each Cu atom in our test against measurement. So it makes Cu₂O unstable against CuO and Cu, though the real one is stable.", "r²SCAN puts Cu's and Ag's filled d levels too high, so such a compound's gap is typically 0.8 to 1.5 eV too narrow, and can close."], "values": {"band_gap_eV": 0.37, "gap_type": "indirect", "valence_top_at": "M", "conduction_bottom_at": "Γ", "least_direct_gap_eV": 0.88, "least_direct_gap_at": "Γ", "band_gap_with_spin_orbit_eV": 0.36, "least_direct_gap_with_spin_orbit_eV": 0.81}, "structure": {"cell": {"a": 4.577}, "sites": [["Cu", "3c", 0, 0.5, 0.5], ["As", "1a", 0, 0, 0], ["O", "4e", 0.2167, 0.2167, 0.2167]], "relaxed_in": "r²SCAN", "starting_structure": "a calculated one from the Open Quantum Materials Database"}, "ground_state": {"method": "r²SCAN", "program": "dft", "energy_above_hull_meV_per_atom": 161, "band_gap_eV": 0.0, "magnetic_order": "none"}, "run_times": {"this_property": ["HSE06 single point, 2 runs (8 atoms, 256 k-points): 10 to 14 s each on 16 vCPUs (AMD EPYC).", "HSE06 single point with band energies (8 atoms, 256 k-points, bands at 2 k-points): 87 s on 16 vCPUs (Intel Xeon).", "r²SCAN+SOC single point with band energies (8 atoms, 7×7×7 k-mesh, with a search for the band edges): 22 s on 16 vCPUs (AMD EPYC).", "HSE06+SOC single point with band energies, 2 runs (8 atoms, 256 k-points): 2.9 min (bands at 2 k-points) and 4.8 min (bands at 1 k-point) on 16 vCPUs.", "Together these used 2.6 vCPU-hours."]}}